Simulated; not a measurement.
{"formula": "K4CaF6", "space_group": "R-3c", "property": "orbital make-up of the electronic states", "method": {"name": "r²SCAN, with Löwdin's projections of the states", "program": "our DFT code", "known_error": "In our tests on 61 crystals, our DFT code and VASP agreed within 0.05 eV on a centre and 1 point on a share nine times in ten, but another choice of orbitals often changes a share by 10 to 60% of itself, and typically moves a centre by 0.1 eV, or by 0.3 for an early metal's d and 0.7 for a metal's p."}, "notes": ["Our DFT code projects the states on free atoms' orbitals, made orthogonal by Löwdin's method, and our own script averages over energy, so counts and shares are approximate.", "A shell's centre is the mean energy of the middle 80% of its filled states, over all its element's atoms, and its marks are the means around their 10% and 90% points. Its count includes its share of the bonds, so a formally empty shell has one too.", "What a shell has below the lowest energy that is counted, as in the 2s bands of N, O and F, is left out, so its count can be short.", "Energies are from the valence-band top, and states are counted down to −12 eV, or −17 for K 3p. A shell may have gaps between its marks, so its centre is a mean and needn't be a level. Weight in a distant band can pull a mark far out, and the centre too.", "The shares of the highest filled and the lowest empty state are means over any states that are degenerate with them. Those within 0.3 eV can differ, since a flatter band nearby can outweigh that state.", "The empty d shell of Ca is projected on for the shares, and not for the counts.", "The d shell of Ca is wide enough to take in part of the neighbours' states, so its weight in the filled states can be too high.", "The remaining notes are on the crystal's structure and ground state.", "The gap of a halide in r²SCAN is typically 25 to 35% too narrow, by our tests."], "caution": "Some of these results are doubtful; see the notes after them.", "values": {"filled_shells": {"K 3p": {"electrons_per_atom": 6.0, "centre_eV": -9.69, "lower_mark_eV": -9.9, "upper_mark_eV": -9.6}, "F 2p": {"electrons_per_atom": 5.8, "centre_eV": -0.5, "lower_mark_eV": -1.0, "upper_mark_eV": -0.1}}, "shares_within_0.3_eV_of_the_valence_band_top_percent": {"F 2p": 98, "the rest": 2}, "shares_within_0.3_eV_of_the_conduction_band_bottom_percent": {"F 2p": 1, "the rest": 99}, "shares_of_the_highest_filled_state_percent": {"F 2p": 99, "the rest": 1}, "shares_of_the_lowest_empty_state_percent": {"the rest": 100}}, "structure": {"cell": {"a": 10.321, "c": 12.776}, "sites": [["K", "6a", 0, 0, 0.25], ["K", "18e", 0.3593, 0, 0.25], ["Ca", "6b", 0, 0, 0], ["F", "36f", 0.0271, 0.1871, 0.3974]], "relaxed_in": "r²SCAN", "starting_structure": "a calculated one from the Alexandria database"}, "ground_state": {"method": "r²SCAN", "program": "our DFT code", "energy_above_hull_meV_per_atom": 29, "magnetic_order": "none"}, "notes_on_the_results": {"notes": ["The highest energy at which K 3p holds most of the states is −9.53 eV, and the next band begins 8.30 eV above that.", "The rest of the states lies in shells that aren't named, such as most elements' outer s, or in no orbital, as between the atoms. At the conduction-band bottom it is so large that the named shells are a poor description. Most metals' empty p shells aren't projected on, so their neighbours' counts and shares take in part of that weight."]}, "run_times": {"this_property": ["Our DFT code, r²SCAN single point with density of states, 2 runs (22 atoms, 4×4×4 k-mesh, 8×8×8 k-mesh for the density of states): 38 to 40 s each on 16 vCPUs (Intel Xeon).", "Of these, the runs added for the analysis of the shells (methods run: r²SCAN) used 10 vCPU-minutes.", "Of these, the runs added for the analysis of the band edges (methods run: r²SCAN) used 11 vCPU-minutes.", "A calculation may also rest on runs that weren't added for it."]}}